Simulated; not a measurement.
{"formula": "BiAlF6", "space_group": "R-3", "property": "Seebeck coefficient against doping and temperature", "of": {"carriers": "holes"}, "method": {"name": "Boltzmann equation at a constant relaxation time, on r²SCAN's bands with spin–orbit coupling", "program": "The DFT code and BoltzTraP2 26.3.1", "known_error": "In our only tests with gaps over 1 eV in r²SCAN, on three oxides and TiCoSb, whose gaps reach 2.2 eV, it fell short of all 14 measured coefficients, typically by a third."}, "notes": ["BoltzTraP2 interpolated the bands from 60 k-points that symmetry leaves distinct, and misses further points near the edges by about 1 meV.", "Each mass is that of one parabolic band with as many holes and the same conductivity or Seebeck coefficient.", "The values without an axis are for grains of all orientations side by side.", "While one sign of carrier conducts, the coefficient depends on how the relaxation time changes with energy, and not on its length. The second set of values has scattering in proportion to the density of states, which in doped crystals missed measurements by more, nearly always falling short, and sometimes had the wrong sign.", "Doping only moves the Fermi level in the static crystal's bands, which is crude at 10²¹ per cm³. Phonon drag and polarons are left out, and whether the crystal can be so doped or so heated isn't calculated.", "The remaining notes are on the crystal's structure and ground state.", "Without spin–orbit coupling, the gap in r²SCAN of a compound of Pb, Bi or Po can be far wider than the real one, as it is in PbTe and Bi₂Te₃.", "With spin–orbit coupling a gap in r²SCAN is usually too narrow, so it needn't be nearer the real one than the gap without."], "caution": "Some of these results are doubtful; see the notes after them.", "values": {"net_doping_per_cm3": [1e+18, 1e+19, 1e+20, 1e+21], "seebeck_coefficient_microvolt_per_K": {"300 K": [761, 563, 365, 172], "600 K": [816, 618, 419, 220], "900 K": [835, 636, 438, 237]}, "seebeck_coefficient_with_scattering_by_density_of_states_microvolt_per_K": {"300 K": [717, 519, 321, 130], "600 K": [814, 615, 418, 226], "900 K": [865, 667, 469, 274]}, "seebeck_coefficient_by_axis_microvolt_per_K": {"a": {"300 K": [773, 574, 376, 180], "600 K": [824, 625, 427, 227], "900 K": [842, 643, 445, 244]}, "c": {"300 K": [756, 557, 360, 167], "600 K": [812, 614, 415, 216], "900 K": [831, 632, 434, 233]}}, "conductivity_over_relaxation_time_1e18_per_ohm_m_s": {"300 K": [0.0035, 0.035, 0.35, 3.2], "600 K": [0.0022, 0.022, 0.22, 2.0], "900 K": [0.0016, 0.016, 0.15, 1.5]}, "conductivity_over_relaxation_time_by_axis_1e18_per_ohm_m_s": {"a": {"300 K": [0.0018, 0.018, 0.18, 1.7], "600 K": [0.0012, 0.012, 0.12, 1.1], "900 K": [0.00087, 0.0087, 0.086, 0.82]}, "c": {"300 K": [0.0069, 0.069, 0.69, 6.2], "600 K": [0.0042, 0.042, 0.42, 3.9], "900 K": [0.0029, 0.029, 0.29, 2.7]}}, "fermi_level_below_the_valence_band_top_eV": {"300 K": [-0.17, -0.11, -0.05, 0.02], "600 K": [-0.4, -0.28, -0.16, -0.04], "900 K": [-0.65, -0.47, -0.29, -0.11]}, "conductivity_mass_in_electron_masses": {"300 K": [8.1, 8.1, 8.1, 8.8], "600 K": [13, 13, 13, 14], "900 K": [18, 18, 18, 19]}, "seebeck_mass_in_electron_masses": {"300 K": [8.0, 8.0, 7.9, 7.5], "600 K": [6.1, 6.1, 6.1, 5.7], "900 K": [4.7, 4.7, 4.7, 4.4]}, "highest_power_factor_over_relaxation_time_1e10_W_per_m_K2_s": {"300 K": 9.5, "600 K": 9.9, "900 K": 8.2}, "doping_at_that_power_factor_per_cm3": {"300 K": 9e+20, "600 K": 1e+21, "900 K": 1e+21}, "seebeck_coefficient_at_that_power_factor_microvolt_per_K": {"300 K": 178, "600 K": 220, "900 K": 237}, "gap_of_these_bands_eV": 5.07}, "structure": {"cell": {"a": 5.199, "c": 14.19}, "sites": [["Bi", "3a", 0, 0, 0], ["Al", "3b", 0, 0, 0.5], ["F", "18f", 0.0044, 0.2856, 0.5739]], "relaxed_in": "r²SCAN", "starting_structure": "a calculated one from the Alexandria database"}, "ground_state": {"method": "r²SCAN", "program": "dft", "energy_above_hull_meV_per_atom": 52, "magnetic_order": "none"}, "notes_on_the_results": {"notes": ["The holes are so heavy that they may hop rather than move in bands, which the calculation assumes.", "The bands have a gap of 5.07 eV, against a gap of 6.10 eV without spin–orbit coupling.", "Within 0.3 eV of their top, the valence bands have maxima at the zone-boundary point k = (0, 0, 1.5) (one valley). Here k is in the reciprocal axes of the conventional cell. Valleys with a barrier of under 15 meV between them count as one.", "The highest power factor is sought among the dopings of 10¹⁷ to 10²¹ per cm³ that give the coefficient the carriers' own sign, and leave the Fermi level within 0.5 eV of the gap. At 600 and 900 K it is still rising at one of those limits."]}, "run_times": {"this_property": ["r²SCAN+SOC single point with band energies, 2 runs (8 atoms, 98 k-points): 7 s (bands at 60 k-points) and 7 s (bands at 36 k-points) on 16 vCPUs (AMD EPYC).", "BoltzTraP2, band interpolation and Boltzmann transport (8 atoms, 2 bands, 60 irreducible k-points): 4 s on 4 vCPUs (AMD EPYC).", "BoltzTraP2, band interpolation and search for valleys (8 atoms, 2 bands, 60 irreducible k-points): 2 s on 4 vCPUs (AMD EPYC).", "Together these used 4.1 vCPU-minutes."]}}